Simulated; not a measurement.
{"formula": "PrRh2B2C", "space_group": "I4/mmm", "property": "optical response and colour of a metal", "method": {"name": "r²SCAN", "program": "our DFT code", "known_error": "In our tests on 21 metals, its reflectance near 633 nm missed the measured one by 4 percentage points in the median, but by 19 to 28 in copper, TiN and AuAl₂, and in an earlier test by 38 in VN."}, "notes": ["The spectrum is that of independent particles, without local fields or spin–orbit coupling. The free electrons' damping isn't calculated, but taken as 0.1 eV. The transitions between bands are smeared by 0.1 eV, and their lifetimes, which would smooth peaks and dips, are left out.", "A reflectance is a flat surface's at normal incidence, and the colour is that of its mirror reflection in daylight. They and ε are means over polarisations. The film is free-standing and has that mean ε, and the sunlight is AM1.5G. The sphere is far smaller than the wavelength, and a value for a range is a mean over photon energy. The dip is the lowest clear local minimum from 390 to 750 nm, and its place is only rough.", "The 4f electrons of Pr are held in the core, so every transition from or to them is missing.", "The lowest plasmon is taken as the first energy at which ε₁ rises through zero with an ε₂ under 2, or under 5 if that zero is sharp. The strongest peak of energy loss can lie far higher. Over 8 eV ε₁ often grazes zero, so the plasmon can be many eV wide, and another zero could have counted. Its energy hasn't been tested against measurement.", "The remaining notes are on the crystal's structure and ground state.", "Pr is calculated as trivalent, with its 4f electrons held in the core, so their moment and levels are left out. Its PAW file is pslibrary's, regenerated with an added f projector that was set by agreement with VASP."], "values": {"unscreened_plasma_energy_of_free_electrons_eV": 4.65, "least_unscreened_plasma_energy_over_polarisations_eV": 4.3, "polarisation_of_plasmon_and_onset": "across c", "lowest_plasmon_eV": 14.16, "interband_onset_eV": null, "reflectance_percent": {"450 nm": 52, "550 nm": 49, "633 nm": 48, "650 nm": 48}, "permittivity_at_633_nm": {"ε1": 4.4, "ε2": 17}, "dip_in_reflectance": {"wavelength_nm": 620, "reflectance_percent": 48}, "interband_ε2": {"0.5 eV": 27, "0.75 eV": 25, "1 eV": 21, "1.25 eV": 20, "1.5 eV": 17, "2 eV": 17, "3 eV": 15, "5 eV": 7.3}, "colour_CIELAB": {"L*": 75, "a*": 0, "b*": -3, "C*": 3}, "sunlight_absorbed_by_an_opaque_piece_percent": 46, "daylight_through_a_10_nm_film_percent": 25, "width_of_hyperbolic_range_eV": 0.0, "absorption_of_a_small_sphere_in_water_um2_per_um3": {"400 to 700 nm": 15, "700 to 1350 nm": 7.0}, "mean_interband_ε2_from_800_to_2500_nm": 22}, "structure": {"cell": {"a": 3.861, "c": 10.287}, "sites": [["Pr", "2a", 0, 0, 0], ["Rh", "4d", 0, 0.5, 0.25], ["B", "4e", 0, 0, 0.3541], ["C", "2b", 0, 0, 0.5]], "relaxed_in": "r²SCAN", "starting_structure": "a calculated one from the Materials Project"}, "ground_state": {"method": "r²SCAN", "program": "our DFT code", "energy_above_hull_meV_per_atom": 0, "magnetic_order_without_4f_moments": "none"}, "notes_on_the_results": {"notes": ["The free electrons' plasma energy is 4.65 eV (4.8 across c and 4.3 along c). The plasmon is given for light polarised across c, where the crystal conducts best. That polarisation's ε₁ first rises through zero at 1.42 eV, but with an ε₂ of 16 that is too damped to count as a plasmon. The lowest zero that is sharp, or has little loss, is the plasmon at 14.16 eV.", "For light polarised across c, the ε₂ of the transitions between bands is already over 1 at 0.3 eV, the lowest energy that is looked at, so no onset is given. A clear window, in which it stays under 1 just above the plasmon, is looked for only where the plasmon lies under 5 eV.", "At 633 nm, depending on the polarisation, it reflects 47% across c and 50% along c, a contrast of 3 points.", "The absorption of a small sphere of it in water has no strong, clear peak between 0.5 and 5 eV, but rises to 50 μm² per μm³ by 5 eV. The sphere's plasmon needs ε₁ near −3.5 and a small ε₂.", "From 3.21 eV to 4.95 eV, ε₁ is negative for one polarisation and positive for another, and that is the widest of several such stretches. But to count as hyperbolic it has to be larger in size than ε₂ in both, and no such range is 0.05 eV wide. Within that stretch it comes nearest at 4.30 eV, where ε is 3.3 + 6.4i across c and −3.0 + 5.9i along c."]}, "run_times": {"this_property": ["Our DFT code, r²SCAN single point with independent-particle optics (6 atoms, 864 k-points, 40 empty bands): 3.0 min on 4 vCPUs (AMD EPYC)."]}}